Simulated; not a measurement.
{"formula": "BaSr2O3", "space_group": "P-3m1", "property": "band gap under pressure", "method": {"name": "r²SCAN, from cells of slightly less and more volume with the shape and atoms relaxed, at 0 K", "program": "dft", "known_error": "In our tests of r²SCAN on nine mostly stiff crystals without moments, the gap's dE/d ln V was on average 1.0 eV from the measured one and its dE/dP 7 meV per GPa, though a soft crystal's error per GPa can be many times that."}, "notes": ["The remaining notes are on the crystal's structure and ground state.", "The gap in r²SCAN is typically 20 to 30% too narrow, by our tests."], "structure": {"cell": {"a": 3.731, "c": 9.195}, "sites": [["Ba", "1a", 0, 0, 0], ["Sr", "2d", "1/3", "2/3", 0.3404], ["O", "1b", 0, 0, 0.5], ["O", "2d", "1/3", "2/3", 0.8189]], "relaxed_in": "r²SCAN", "starting_structure": "a calculated one from the Open Quantum Materials Database"}, "values": {"gap_slope_with_pressure_meV_per_GPa": -18.4, "gap_slope_with_log_volume_eV": 1.59, "least_direct_gap_slope_with_log_volume_eV": 1.59, "hydrostatic_bulk_modulus_GPa": 86.4}, "ground_state": {"method": "r²SCAN", "program": "dft", "energy_above_hull_meV_per_atom": 20, "band_gap_eV": 3.18, "magnetic_order": "none"}, "notes_on_the_results": {"notes": ["With 2% less and more volume (steps of 0.02 in ln V), and the shape and atoms relaxed, the pressure changes by +1.81 and −1.65 GPa, which is a bulk modulus of 86.4 GPa. Each 1% of volume changes a by 0.35% and c by 0.31%.", "The r²SCAN gap changes by −33 meV when squeezed and by +30 meV when stretched, so dE/d ln V is 1.59 eV and dE/dP is −18.4 meV per GPa.", "The gap stays direct, so the least direct gap has nearly the same slope."]}, "run_times": {"this_property": ["r²SCAN relaxation in a fixed cell, 5 runs (6 atoms, 400 k-points): from 6 s (2 steps) to 14 s (3 steps) on 4 vCPUs (AMD EPYC), summing to 54 s.", "r²SCAN single point with band energies, 3 runs (6 atoms, 72 k-points, bands at 51 k-points): 8 to 10 s each on 4 vCPUs (AMD EPYC), summing to 27 s.", "Together these used 5.4 vCPU-minutes."]}}